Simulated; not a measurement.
{"formula": "PbNiIn2O6", "space_group": "R3", "property": "band gap", "method": {"name": "HSE06, without phonons or spin–orbit coupling, but for the values that name the coupling", "program": "dft", "known_error": "In our tests on 44 magnetic insulators of 3d metals, HSE06 missed the measured gap, mostly an edge of absorption, by 0.7 eV on average, and was usually too wide."}, "notes": ["Whether the gap is direct is judged in the zone of the magnetic cell, which is twice as large as the crystal's primitive cell and folds its bands.", "That is with the moments along c, and is only an estimate, since a magnet's band edges may be other states in the two methods.", "The remaining notes are on the crystal's structure and ground state.", "r²SCAN+U can choose the wrong magnetic order, or give one to a crystal that really has none."], "structure": {"cell": {"a": 5.456, "c": 14.444}, "sites": [["Pb", "3a", 0, 0, 0], ["Ni", "3a", 0, 0, 0.495], ["In", "3a", 0, 0, 0.2824], ["In", "3a", 0, 0, 0.7879], ["O", "9b", 0.0374, 0.6796, 0.5594], ["O", "9b", 0.0433, 0.3757, 0.0618]], "relaxed_in": "r²SCAN+U (U = 2.4 eV on Ni)", "starting_structure": "a calculated one from the Alexandria database"}, "values": {"band_gap_eV": 1.67, "gap_type": "direct", "least_direct_gap_eV": 1.67, "band_gap_with_spin_orbit_eV": 1.68, "sizes_of_the_largest_moments_within_atomic_spheres_μB": {"Ni": 1.72}}, "ground_state": {"method": "r²SCAN+U", "program": "dft", "energy_above_hull_meV_per_atom": 41, "band_gap_eV": 0.82, "band_gap_with_spin_orbit_eV": 0.83, "magnetic_order": "antiferromagnetic"}, "notes_on_the_results": {"notes": ["The gap with spin–orbit coupling is HSE06's, plus the 0.01 eV that the coupling adds to the gap in r²SCAN+U on this structure."]}, "run_times": {"this_property": ["HSE06 single point (20 atoms, 32 k-points, spin-polarised): 77 s on 16 vCPUs (Intel Xeon)."]}}